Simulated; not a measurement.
{"formula": "VH2", "space_group": "I4/mmm", "property": "surface energy and work function", "of": {"face": "(1 0 0)", "termination": "half a plane of VH2, with VH2 at 1.54 Å beneath it as cut"}, "method": {"name": "r²SCAN on a slab", "program": "dft", "known_error": "In our r²SCAN tests on four faces of Fe and Ni, work functions were 0.25 to 1.0 eV too low, and Fe's mean surface energy matched measurement; other magnets' are untested."}, "notes": ["The slab was started in the crystal's magnetic order, and no other was tried at the face.", "The surface stress is rough: in our test on one face of a metal, it went from 0.8 to 1.9 N/m with the mesh and the thickness.", "The moments are sizes, for each element's outermost atoms, however deep those lie. Each is within a sphere whose radius is about 0.4 of its atom's shortest bond, so a change in that bond at the face changes the value by that alone.", "The cut leaves half of one plane on each side, and a face that ends in a whole plane can have very different values.", "The cut breaks 46.8 V–V (3.01 to 3.09 Å) and 31.2 V–H (1.86 Å) bonds per nm², for the two new faces together.", "The slab is bare and stoichiometric. A learned potential (PET-OMat) chose its cut and starting positions, from which r²SCAN relaxed it. A reconstruction may have been missed, and no other thickness was tried."], "caution": "The crystal's structure or ground state is in some doubt; see the notes after the results.", "values": {"surface_energy_J_per_m2": 1.49, "work_function_eV": 3.76, "tensile_surface_stress_averaged_over_directions_N_per_m": 1.5, "outer_atoms_move_out_from_slab_middle_A": {"H": 0.12, "V": -0.15}, "moment_within_spheres_of_topmost_atoms_μB": {"V": 1.67}, "their_moment_within_spheres_in_the_crystal_μB": {"V": 1.31}}, "structure": {"cell": {"a": 3.087, "c": 4.155}, "sites": [["V", "2a", 0, 0, 0], ["H", "4d", 0, 0.5, 0.25]], "relaxed_in": "r²SCAN", "starting_structure": "a measured one from the Crystallography Open Database", "slab": {"atoms": 48, "thickness_A": 12.3, "surface_cell": {"a": 3.09, "b": 8.31, "gamma": 90.0}}}, "ground_state": {"method": "r²SCAN", "program": "dft", "energy_above_hull_meV_per_atom": 0, "magnetic_order": "antiferromagnetic"}, "notes_on_the_results": {"notes": ["Another cut of this face gives 1.78 J/m².", "The remaining notes are on the crystal's structure and ground state.", "The crystal's relaxation began in space group Fm-3m with 3 atoms in the primitive cell, and didn't keep that symmetry.", "Only some starts reach its moments, and DFT often gives such a metal moments that the real one lacks, so this one's may not be real."]}, "run_times": {"this_property": ["The learned potential PET-OMat, first guess at the structure, which DFT may not use (6 atoms): 10 s on 4 vCPUs (AMD EPYC).", "The learned potential PET-OMat, screening and relaxations of candidate slabs, 3 runs (at most 96 atoms): from 34 s (1 face) to 2.5 min (12 faces) on 16 vCPUs (AMD EPYC), summing to 4.1 min.", "r²SCAN relaxation in a fixed cell, 4 runs (spin-polarised, cell with vacuum): from 21 s (30 atoms, 84 k-points, 8 steps) to 54 s (60 atoms, 45 k-points, 4 steps) on 16 vCPUs (AMD EPYC), summing to 2.5 min.", "r²SCAN single point, 8 runs (spin-polarised): from 10 s (6 atoms, 4,914 k-points) to 63 s (60 atoms, 91 k-points, cell with vacuum) on 16 vCPUs, summing to 4.2 min.", "Together these used 2.9 vCPU-hours.", "These runs were for 4 cuts of its faces together."]}}